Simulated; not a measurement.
{"formula": "HfIrPt", "space_group": "Cmcm", "property": "orbital make-up of the electronic states", "method": {"name": "r²SCAN, with Löwdin's projections of the states", "program": "our DFT code", "known_error": "In our tests on 61 crystals, our DFT code and VASP agreed within 0.05 eV on a centre and 1 point on a share nine times in ten, but another choice of orbitals often changes a share by 10 to 60% of itself, and typically moves a centre by 0.1 eV, or by 0.3 for an early metal's d and 0.7 for a metal's p."}, "notes": ["Our DFT code projects the states on free atoms' orbitals, made orthogonal by Löwdin's method, and our own script averages over energy, so counts and shares are approximate.", "A shell's centre is the mean energy of the middle 80% of its filled states, over all its element's atoms, and its marks are the means around their 10% and 90% points. Its count includes its share of the bonds, so a formally empty shell has one too.", "Energies are from the Fermi level, and states are counted down to −12 eV, or −17 for Hf 5d. A shell may have gaps between its marks, so its centre is a mean and needn't be a level. Weight in a distant band can pull a mark far out, and the centre too.", "Densities of states are of both spins, and are converged to about 5%, except beside narrow peaks and in dips. Those at the Fermi level are averaged over about 0.1 eV, so beside a steep edge they take in its tail.", "The rest of the states lies in shells that aren't named, such as most elements' outer s, or in no orbital, as between the atoms. Most metals' empty p shells aren't projected on, so their neighbours' counts and shares take in part of that weight.", "These states are calculated without spin–orbit coupling, which would split Hf 5d, Ir 5d and Pt 5d."], "values": {"filled_shells": {"Hf 5d": {"electrons_per_atom": 2.9, "centre_eV": -3.38, "lower_mark_eV": -6.1, "upper_mark_eV": -0.8}, "Ir 5d": {"electrons_per_atom": 8.0, "centre_eV": -2.79, "lower_mark_eV": -5.6, "upper_mark_eV": -0.9}, "Pt 5d": {"electrons_per_atom": 8.8, "centre_eV": -4.13, "lower_mark_eV": -5.8, "upper_mark_eV": -1.8}}, "states_at_the_fermi_level_per_eV_per_atom": 0.42, "mean_states_per_eV_per_atom_in_ranges_from_the_fermi_level": {"−1.5 to 0 eV": 0.82, "−0.3 to 0 eV": 0.49, "0 to 0.3 eV": 0.4, "0 to 1.5 eV": 0.5}, "shares_at_the_fermi_level_percent": {"Ir 5d": 40, "Hf 5d": 28, "Pt 5d": 12, "the rest": 20}, "states_at_the_fermi_level_per_eV_per_atom_of_its_element": {"Hf 5d": 0.35, "Ir 5d": 0.5, "Pt 5d": 0.16}}, "structure": {"cell": {"a": 4.387, "b": 8.403, "c": 5.47}, "sites": [["Hf", "4c", 0, 0.3039, 0.25], ["Ir", "4a", 0, 0, 0], ["Pt", "4c", 0, 0.6175, 0.25]], "relaxed_in": "r²SCAN", "starting_structure": "a calculated one from the Alexandria database"}, "ground_state": {"method": "r²SCAN", "program": "our DFT code", "energy_above_hull_meV_per_atom": 98, "magnetic_order": "none"}, "notes_on_the_results": {"notes": ["Within 1.5 eV of the Fermi level the density of states, per eV and atom and averaged over about 0.1 eV, is highest (1.79) at −1.40 eV. It stays above half of that from −2.98 to −1.12 eV, which reaches beyond those 1.5 eV. Within 1.5 eV of the Fermi level it is lowest (0.38) at +0.35 eV."]}, "run_times": {"this_property": ["Our DFT code, r²SCAN single point with density of states (6 atoms, 567 k-points, 3,468-point k-mesh for the density of states): 42 s on 16 vCPUs (Intel Xeon)."]}}